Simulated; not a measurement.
{"formula": "Cs2LiSbBr6", "space_group": "Fm-3m", "property": "refractive index and optical absorption", "method": {"name": "r²SCAN+rVV10 by independent particles, moved to HSE06's gap, without excitons, local fields, phonons or spin–orbit coupling", "program": "dft", "known_error": "In our tests on 54 crystals with direct gaps over 1.2 eV, it missed the refractive index measured below the gap by 3% on average, while Abbe numbers were about a quarter too high, and absorption near the edge was often only half the measured."}, "notes": ["The onsets share the error of HSE06's gap. In our tests on 31 oxides and halides of Zn, Cd, Ga, In, Ge, Sn or Sb, HSE06's gap was nearly always narrower than the measured one, by 0.55 eV on average.", "The remaining notes are on the crystal's structure and ground state.", "The gap of a halide in r²SCAN+rVV10 is typically 25 to 35% too narrow, by our tests."], "caution": "Some of these results are doubtful; see the notes after them.", "values": {"refractive_index_at_long_wavelengths": 2.05, "electronic_permittivity": 4.21, "refractive_index_at_589_nm": 2.17, "abbe_number": 11, "onset_of_direct_absorption_at_1_per_μm_eV": 3.47, "onset_above_band_gap_eV": 0.48, "onset_of_direct_absorption_at_10_per_μm_eV": 3.51, "direct_absorption_at_589_nm_per_μm": 0, "efficiency_of_an_ideal_solar_cell_0.5_μm_thick_by_direct_absorption_percent": 1.2}, "structure": {"cell": {"a": 10.984}, "sites": [["Cs", "8c", 0.25, 0.25, 0.25], ["Li", "4a", 0, 0, 0], ["Sb", "4b", 0.5, 0.5, 0.5], ["Br", "24e", 0.2463, 0, 0]], "relaxed_in": "r²SCAN+rVV10", "starting_structure": "a calculated one from the Materials Project"}, "ground_state": {"method": "r²SCAN+rVV10", "program": "dft", "energy_above_hull_meV_per_atom": 8, "magnetic_order": "none"}, "notes_on_the_results": {"notes": ["Every transition is moved up by 0.43 eV, which makes the least direct gap 3.47 eV, as in HSE06. The band gap in HSE06 is 2.99 eV, and without phonons nothing is absorbed between the two.", "The transition across r²SCAN+rVV10's least direct gap, at L, is allowed: its Kane energy 2|p|²/m is 1.66 eV, as a mean over polarisations.", "Up to 10 eV, the mean ε₂, smoothed by 0.1 eV, has 5 peaks, of which the lowest in energy and the most prominent are 4.1 at 3.7 eV, 5.7 at 4.2 eV, 4.5 at 5.6 eV and 5.4 at 8.2 eV.", "Sunlight (AM1.5G) offers 1.9 mA/cm² above the band gap of 2.99 eV, of which a film 500 nm thick on a mirror, with no reflection at its front, absorbs 0.5 by direct transitions. With only the radiative loss of a perfect absorber with that gap, a film's efficiency would be 1.2%. With so indirect a gap a real film also absorbs with a phonon's help, as silicon does, and could be far more efficient.", "Spin–orbit coupling, which is left out, narrows the least direct gap by 0.10 eV, and may move the onsets by as much."]}, "run_times": {"this_property": ["HSE06 single point with band energies, 2 runs (10 atoms, 3×3×3 k-mesh): 6 s (bands at 1 k-point) and 9 s (bands at 3 k-points) on 16 vCPUs (AMD EPYC).", "r²SCAN+rVV10 single point with independent-particle optics (10 atoms, 4×4×4 k-mesh, 97 bands, k·p interpolation between the k-points): 11 s on 4 vCPUs (AMD EPYC).", "r²SCAN+rVV10 single point with independent-particle optics (10 atoms, 4×4×4 k-mesh, 1 k-point for the optics, 24 empty bands): 27 s on 4 vCPUs (Intel Xeon).", "Together these used 6.5 vCPU-minutes."]}}